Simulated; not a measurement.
{"formula": "CaMg2Ga2N4", "space_group": "Cm", "property": "Seebeck coefficient against doping and temperature", "of": {"carriers": "electrons"}, "method": {"name": "Boltzmann equation at a constant relaxation time, on HSE06's bands with spin–orbit coupling, as our own script fitted them to its levels and r²SCAN's", "program": "The DFT code and BoltzTraP2 26.3.1", "known_error": "In our only tests with gaps over 1 eV in r²SCAN, on three oxides and TiCoSb, whose gaps reach 2.2 eV, it fell short of all 14 measured coefficients, typically by a third."}, "notes": ["BoltzTraP2 interpolated the bands from 487 k-points that symmetry leaves distinct, and misses further points near the edges by about 2 meV.", "Each mass is that of one parabolic band with as many electrons and the same conductivity or Seebeck coefficient.", "The values without an axis are for grains of all orientations side by side. In so low a symmetry the axes are the conductivity's principal ones, which are found anew at each doping and temperature.", "While one sign of carrier conducts, the coefficient depends on how the relaxation time changes with energy, and not on its length. The second set of values has scattering in proportion to the density of states, which in doped crystals missed measurements by more, nearly always falling short, and sometimes had the wrong sign.", "The highest power factor is sought among the dopings of 10¹⁷ to 10²¹ per cm³ that give the coefficient the carriers' own sign, and leave the Fermi level within 0.5 eV of the gap.", "Doping only moves the Fermi level in the static crystal's bands, which is crude at 10²¹ per cm³. Phonon drag and polarons are left out, and whether the crystal can be so doped or so heated isn't calculated.", "The remaining notes are on the crystal's structure and ground state.", "The gap in r²SCAN is typically 20 to 30% too narrow, by our tests."], "caution": "Some of these results are doubtful; see the notes after them.", "values": {"net_doping_per_cm3": [1e+18, 1e+19, 1e+20, 1e+21], "seebeck_coefficient_microvolt_per_K": {"300 K": [-306, -130, -34, null], "600 K": [-396, -206, -68, null], "900 K": [-451, -257, -98, null]}, "seebeck_coefficient_with_scattering_by_density_of_states_microvolt_per_K": {"300 K": [-256, -92, -16, null], "600 K": [-344, -159, -35, null], "900 K": [-395, -204, -55, null]}, "seebeck_coefficient_by_axis_microvolt_per_K": {"best conducting": {"300 K": [-306, -130, -35, null], "600 K": [-396, -207, -68, null], "900 K": [-451, -258, -99, null]}, "second": {"300 K": [-306, -130, -35, null], "600 K": [-396, -207, -68, null], "900 K": [-451, -258, -99, null]}, "third": {"300 K": [-305, -129, -34, null], "600 K": [-395, -206, -67, null], "900 K": [-449, -256, -97, null]}}, "conductivity_over_relaxation_time_1e18_per_ohm_m_s": {"300 K": [0.12, 1.2, 9.8, null], "600 K": [0.11, 1.1, 9.7, null], "900 K": [0.11, 1.1, 9.4, null]}, "conductivity_over_relaxation_time_by_axis_1e18_per_ohm_m_s": {"best conducting": {"300 K": [0.13, 1.3, 11, null], "600 K": [0.13, 1.3, 11, null], "900 K": [0.12, 1.2, 11, null]}, "second": {"300 K": [0.12, 1.2, 9.9, null], "600 K": [0.11, 1.1, 9.8, null], "900 K": [0.11, 1.1, 9.5, null]}, "third": {"300 K": [0.1, 1.0, 8.4, null], "600 K": [0.098, 0.96, 8.2, null], "900 K": [0.093, 0.91, 8.0, null]}}, "fermi_level_above_the_conduction_band_bottom_eV": {"300 K": [-0.02, 0.06, 0.31, null], "600 K": [-0.11, 0.03, 0.3, null], "900 K": [-0.21, -0.02, 0.28, null]}, "conductivity_mass_in_electron_masses": {"300 K": [0.24, 0.24, 0.29, null], "600 K": [0.25, 0.25, 0.29, null], "900 K": [0.26, 0.27, 0.3, null]}, "seebeck_mass_in_electron_masses": {"300 K": [0.23, 0.23, 0.25, null], "600 K": [0.23, 0.24, 0.25, null], "900 K": [0.24, 0.24, 0.25, null]}, "highest_power_factor_over_relaxation_time_1e10_W_per_m_K2_s": {"300 K": 2.0, "600 K": 5.4, "900 K": 9.6}, "doping_at_that_power_factor_per_cm3": {"300 K": 9e+18, "600 K": 3e+19, "900 K": 5e+19}, "seebeck_coefficient_at_that_power_factor_microvolt_per_K": {"300 K": -135, "600 K": -136, "900 K": -136}, "gap_of_these_bands_eV": 2.86}, "structure": {"cell": {"a": 11.35, "b": 3.291, "c": 8.157, "beta": 132.48}, "sites": [["Ca", "2a", 0, 0, 0], ["Mg", "2a", 0.2049, 0, 0.8536], ["Mg", "2a", 0.6699, 0, 0.4882], ["Ga", "2a", 0.4126, 0, 0.6173], ["Ga", "2a", 0.8525, 0, 0.2175], ["N", "2a", 0.2808, 0, 0.6911], ["N", "2a", 0.4386, 0, 0.1908], ["N", "2a", 0.6272, 0, 0.9137], ["N", "2a", 0.8484, 0, 0.4473]], "relaxed_in": "r²SCAN", "starting_structure": "a calculated one, made by putting other elements into a structure from the Materials Project or the Crystallography Open Database and relaxing it with the learned potential PET-OMat"}, "ground_state": {"method": "r²SCAN", "program": "dft", "energy_above_hull_meV_per_atom": 14, "magnetic_order": "none"}, "notes_on_the_results": {"notes": ["The bands are r²SCAN's, corrected by a fit to HSE06's own levels at 66 k-points. Near the edges the fit misses a point that is left out of it by about 8 meV, on average.", "The bands have a gap of 2.86 eV, against a gap of 2.18 eV in r²SCAN with spin–orbit coupling.", "Within 0.3 eV of their bottom, the conduction bands have minima at Γ (one valley).", "A null Seebeck coefficient at one doping is where the Fermi level would lie over 0.5 eV beyond the gap, which wasn't calculated."]}, "run_times": {"this_property": ["r²SCAN+SOC single point with band energies, 7 runs (9 atoms, 81 k-points): from 9 s (bands at 20 k-points) to 23 s (bands at 104 k-points) on 16 vCPUs (AMD EPYC), summing to 1.9 min.", "Gaussian-process model of a hybrid's correction to the bands, 4 runs: 3 to 6 s each on 4 vCPUs (Intel Xeon), summing to 18 s.", "HSE06+SOC single point with band energies, 3 runs (9 atoms, 60 k-points, light settings): from 47 s (bands at 18 k-points) to 72 s (bands at 14 k-points) on 16 vCPUs (AMD EPYC), summing to 3.2 min.", "BoltzTraP2, band interpolation and Boltzmann transport (9 atoms, 14 bands, 487 irreducible k-points): 11 s on 4 vCPUs (Intel Xeon).", "BoltzTraP2, band interpolation and search for valleys (9 atoms, 14 bands, 487 irreducible k-points): 8 s on 4 vCPUs (Intel Xeon).", "Together these used 83 vCPU-minutes."]}}